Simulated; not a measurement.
{"formula": "YAlWO6", "space_group": "P-31c", "property": "electric field gradients and quadrupole couplings", "method": {"name": "r²SCAN", "program": "dft", "known_error": "In our tests on 74 crystals, 83 quadrupole couplings of various elements lay typically 10% from the measured ones, and within 25% four times in five, though small ones can be far off."}, "notes": ["The gradients are for atoms at rest. Vzz is the tensor's principal value of largest size. A coupling is the size of eQVzz/h, for the isotope's tabulated quadrupole moment Q (Stone, IAEA, INDC(NDS)-0833, 2021).", "Spin–orbit coupling is left out, which can move the gradients at and beside W. In our tests it moved some heavy elements' by next to nothing, and Bi's in Bi₂Se₃ by over half.", "We haven't compared a gradient at W with measurement, so the known error doesn't cover it.", "The remaining notes are on the crystal's structure and ground state.", "In a wide-gap oxide of Ti, V, Nb, Ta, Mo or W, the gap in r²SCAN is typically 0 to 15% below the measured edge of absorption, by our tests."], "caution": "Some of these results are doubtful; see the notes after them.", "structure": {"cell": {"a": 5.009, "c": 9.733}, "sites": [["Y", "2b", 0, 0, 0], ["Al", "2c", "1/3", "2/3", 0.25], ["W", "2d", "2/3", "1/3", 0.25], ["O", "12i", 0.0024, 0.3674, 0.1421]], "relaxed_in": "r²SCAN", "starting_structure": "a calculated one from the Alexandria database"}, "values": {"sites": {"Y": {"Vzz_1e21_V_per_m2": -2.6, "asymmetry": 0.0}, "Al": {"Vzz_1e21_V_per_m2": -0.138, "asymmetry": 0.0, "Vzz_axis": "along c", "isotope": "27Al", "quadrupole_coupling_size_MHz": 0.488, "highest_NQR_line_MHz": 0.146}, "W": {"Vzz_1e21_V_per_m2": 10.7, "asymmetry": 0.0}, "O": {"Vzz_1e21_V_per_m2": -1.36, "asymmetry": 0.83, "isotope": "17O", "quadrupole_coupling_size_MHz": 0.843, "highest_NQR_line_MHz": 0.229}}}, "ground_state": {"method": "r²SCAN", "program": "dft", "energy_above_hull_meV_per_atom": 28, "magnetic_order": "none"}, "notes_on_the_results": {"notes": ["By Löwdin's projections, Al's p orbital along the axis of Vzz holds 0.43 electrons, and the two across it 0.44 each on average. These counts move charge from anions to cations, so they compare only between sites with like neighbours, and to about 0.03 electron. In our tests an imbalance of under 0.2 electron followed the gradient poorly.", "Where the asymmetry is near 1, Vzz's sign and axis say little."]}, "run_times": {"this_property": ["r²SCAN single point with electric field gradients (18 atoms, 256 k-points): 9 s on 4 vCPUs (AMD EPYC).", "r²SCAN single point (18 atoms, 256 k-points): 15 s on 4 vCPUs (AMD EPYC).", "Together these used 96 vCPU-seconds."]}}